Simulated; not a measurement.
{"formula": "FeSnSbO6", "space_group": "P4_2nm", "property": "Mössbauer parameters", "of": {"nucleus": "119Sn"}, "method": {"name": "r²SCAN", "program": "dft", "known_error": "In our tests its isomer shifts missed 27 measured ones by 0.12 mm/s on average, and its splittings were typically a quarter off, and too large for tin(II)."}, "notes": ["The parameters are for atoms at rest. They are calculated without the U, on the structure and in the magnetic order that r²SCAN+U gave. The splitting has the sign of eQVzz, for the excited nucleus's tabulated quadrupole moment Q of −132 mb (Stone, IAEA, INDC(NDS)-0833, 2021).", "The hyperfine field rests on the calculated magnetic order, leaves out its orbital and dipolar parts, and isn't given as a value. At Sb in Pd₂MnSb it was 15% too large (Phys. Rev. C 13, OSTI 7362589).", "The isomer shift is against CaSnO₃ or SnO₂, from the density at the nucleus by a straight line that is fitted to measured shifts. How well it ranks similar crystals hasn't been tested.", "Spin–orbit coupling is left out, which can move the gradients at and beside Sn and Sb. In our tests it moved some heavy elements' by next to nothing, and Bi's in Bi₂Se₃ by over half.", "The gradients are those of the magnetic state, whose order, uneven filling of the orbitals or slight distortion can give a site a gradient or an asymmetry that the structure's symmetry forbids.", "Where the asymmetry is near 1, the signs and Vzz's axis say little.", "The remaining notes are on the crystal's structure and ground state.", "In our tests on oxides, the gap in r²SCAN with a U missed measured ones by 0.5 eV on average, and was about as often too wide as too narrow.", "r²SCAN+U can choose the wrong magnetic order, or give one to a crystal that really has none."], "structure": {"cell": {"a": 4.686, "c": 9.366}, "sites": [["Fe", "2a", 0, 0, 0], ["Sn", "2a", 0, 0, 0.3321], ["Sb", "2a", 0, 0, 0.666], ["O", "4c", 0.19, 0.19, 0.8298], ["O", "4c", 0.1994, 0.1994, 0.164], ["O", "4c", 0.195, 0.195, 0.5045]], "relaxed_in": "r²SCAN+U (U = 2.5 eV on Fe)", "starting_structure": "a guess, made by putting other elements into another crystal's structure, and relaxing or resizing it with learned potentials"}, "values": {"sites": {"Sn": {"isomer_shift_mm_per_s": 0.06, "quadrupole_splitting_mm_per_s": -0.46, "Vzz_1e21_V_per_m2": 5.0, "asymmetry": 0.81, "Vzz_axis": "at right angles to c", "contact_hyperfine_field_T": null}}}, "ground_state": {"method": "r²SCAN+U", "program": "dft", "energy_above_hull_meV_per_atom": 0, "magnetic_order": "antiferromagnetic"}, "notes_on_the_results": {"notes": ["At Sn the calculation gives a contact hyperfine field of size 2.3 T.", "By Löwdin's projections, Sn's valence shell holds 0.81 s and 1.45 p electrons, of which the p orbital along the axis of Vzz holds 0.47 electrons, and the two across it 0.49 each on average. These counts move charge from anions to cations, so they compare only between sites with like neighbours, and to about 0.03 electron. So small an imbalance says little about the gradient. In a few test crystals an s electron was worth about +3.6 mm/s of shift, and a p electron −0.4."]}, "run_times": {"this_property": ["r²SCAN single point, 3 runs (36 atoms, spin-polarised): from 17 s (24 k-points) to 98 s (90 k-points) on 16 vCPUs, summing to 2.7 min.", "r²SCAN single point with electric field gradients (36 atoms, 90 k-points, spin-polarised): 41 s on 16 vCPUs (AMD EPYC).", "Together these used 54 vCPU-minutes."]}}